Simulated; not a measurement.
{"formula": "Rb2MnHf2Se6", "space_group": "C2/m", "property": "orbital make-up of the electronic states", "method": {"name": "r²SCAN+rVV10, with Löwdin's projections of the states", "program": "our DFT code", "known_error": "In our tests on 61 crystals, our DFT code and VASP agreed within 0.05 eV on a centre and 1 point on a share nine times in ten, but another choice of orbitals often changes a share by 10 to 60% of itself, and typically moves a centre by 0.1 eV, or by 0.3 for an early metal's d and 0.7 for a metal's p."}, "notes": ["Our DFT code projects the states on free atoms' orbitals, made orthogonal by Löwdin's method, and our own script averages over energy, so counts and shares are approximate.", "A shell's centre is the mean energy of the middle 80% of its filled states, over all its element's atoms, and its marks are the means around their 10% and 90% points. Its count includes its share of the bonds, so a formally empty shell has one too.", "Energies are from the valence-band top, and states are counted down to −12 eV, or −17 for Rb 4p, Hf 5d and Se 4p. A shell may have gaps between its marks, so its centre is a mean and needn't be a level. Weight in a distant band can pull a mark far out, and the centre too.", "The shares of the highest filled and the lowest empty state are means over any states that are degenerate with them. Those within 0.3 eV can differ, since a flatter band nearby can outweigh that state.", "The rest of the states lies in shells that aren't named, such as most elements' outer s, or in no orbital, as between the atoms. Most metals' empty p shells aren't projected on, so their neighbours' counts and shares take in part of that weight.", "These states are calculated without spin–orbit coupling, which would split Hf 5d, Rb 4p and Se 4p.", "The remaining notes are on the crystal's structure and ground state.", "Without a U, the gap in r²SCAN+rVV10 of a compound with moments on an open d shell can be several times too narrow.", "r²SCAN+rVV10 can choose the wrong magnetic order, or give one to a crystal that really has none."], "structure": {"cell": {"a": 6.711, "b": 11.601, "c": 8.344, "beta": 105.1}, "sites": [["Rb", "4g", 0, 0.1642, 0], ["Mn", "2c", 0, 0, 0.5], ["Hf", "4h", 0, 0.333, 0.5], ["Se", "4i", 0.2826, 0, 0.3122], ["Se", "8j", 0.231, 0.1687, 0.6865]], "relaxed_in": "r²SCAN+rVV10", "starting_structure": "a calculated one from the Alexandria database"}, "values": {"filled_shells": {"Rb 4p": {"electrons_per_atom": 6.0, "centre_eV": -11.3, "lower_mark_eV": -11.8, "upper_mark_eV": -11.1}, "Mn 3d": {"electrons_per_atom": 5.3, "centre_eV": -2.74, "lower_mark_eV": -3.8, "upper_mark_eV": -0.8}, "Hf 5d": {"electrons_per_atom": 2.6, "centre_eV": null, "lower_mark_eV": null, "upper_mark_eV": -1.7}, "Se 4p": {"electrons_per_atom": 4.8, "centre_eV": -2.5, "lower_mark_eV": -4.1, "upper_mark_eV": -0.9}}, "shares_within_0.3_eV_of_the_valence_band_top_percent": {"Se 4p": 66, "Mn 3d": 24, "Hf 5d": 7, "the rest": 4}, "shares_within_0.3_eV_of_the_conduction_band_bottom_percent": {"Hf 5d": 63, "Se 4p": 13, "Mn 3d": 10, "the rest": 13}, "shares_of_the_highest_filled_state_percent": {"Se 4p": 70, "Mn 3d": 23, "Hf 5d": 3, "the rest": 4}, "shares_of_the_lowest_empty_state_percent": {"Hf 5d": 62, "Se 4p": 13, "Mn 3d": 10, "the rest": 14}}, "ground_state": {"method": "r²SCAN+rVV10", "program": "our DFT code", "energy_above_hull_meV_per_atom": 0, "magnetic_order": "antiferromagnetic"}, "notes_on_the_results": {"notes": ["Part of Hf 5d lies far down, among the s bands, which pull its lower mark down to −10.8 eV, and can pull its centre too, which comes out at −3.62 eV, so neither is given as a value.", "The highest energy at which Rb 4p holds most of the states is −11.00 eV, and the next band begins 6.05 eV above that."]}, "run_times": {"this_property": ["Our DFT code, r²SCAN+rVV10 single point with density of states (22 atoms, 36 k-points, 315-point k-mesh for the density of states, spin-polarised): 3.3 min on 16 vCPUs (Intel Xeon)."]}}